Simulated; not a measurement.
{"property": "capture of carriers at a defect's level", "host": "crystalline InGaZnO₄, with Ga and Zn ordered in rows", "formula": "InGaZnO4", "space_group": "P2/m", "defect": "Hf on a site of In next to a vacancy of In", "symbol": "Hf_In–v_In", "level": "(-1/-2)", "lies_on": "site 1 of In's 2 kinds (6 O at a mean 2.19 Å in the crystal) and site 2 of In's 2 kinds (6 O at a mean 2.19 Å in the crystal)", "series": ["Capture at the levels of Hf_In–v_In in crystalline InGaZnO₄, with Ga and Zn ordered in rows", "Capture at the (-1/-2) level of Hf_In in crystalline InGaZnO₄, with Ga and Zn ordered in rows, alone and with a neighbouring defect", "Capture at the (-1/-2) level of v_In in crystalline InGaZnO₄, with Ga and Zn ordered in rows, alone and with a neighbouring defect"], "method": "Every value is calculated by DFT, and not measured, in our plane-wave PAW DFT code. Each is under its method's name: the screened hybrid HSE06; DD-r²SCAN, which is r²SCAN with a share of 1/ε∞ = 0.247 of unscreened exact exchange; the middle-range hybrid HISS; or plain r²SCAN, whose gap is too narrow. The cell has 168 sites, on r²SCAN's lattice, with one mean-value k-point and smooth cutoffs centred on 510 eV (HSE06 and HISS) and 540 eV (DD-r²SCAN and r²SCAN). Each charge's start came from a search of many sites, shapes and spins in r²SCAN and HSE06, on an earlier build. HSE06 relaxed those starts. To find two states that a downhill path joins, one charge's structure is then given the other charge and relaxed. Each method relaxed both states at those spins, and followed each along the line through the minima, with closed shells kept unpolarised. Lower electronic states were searched for at both minima's structures, and not at the other points. The points take a looser SCF tolerance than the default, which moved a test's energy by under 0.2 meV. Where the carrier leaves its orbital on the defect, the difference of the two curves is extended as a straight line. Levels have Kumagai and Oba's correction (Phys. Rev. B 89, 195205), and count from that method's own band edges. The ions beyond the cell are added, as a second vibration that a point charge displaces, to the relaxation energies, Huang–Rhys factors, light, barriers and cross-sections. Cross-sections follow Alkauskas, Yan and Van de Walle (Phys. Rev. B 90, 075202), on each method's anharmonic curves. All take HSE06's electron–phonon coupling with the bands within 26 meV of the edge, uncorrected for the cell's charge, and a point charge's Sommerfeld factor at HSE06's harmonic mean mass. That analysis is by our own code. There is no spin–orbit coupling, dispersion term, vibrational entropy or narrowing of the gap by vibrations.", "lab_check": {"result": "This kind missed most of the marks that were set before it was compared with measurements. Only its levels passed. The figures are HSE06's, mostly for Si, Ge and GaN, and no gate oxide or silicon nitride was checked.", "levels": "Passed in HSE06 and DD-r²SCAN, and missed in the other two. 55 of 57 were found, and missed by 0.13 eV on average (10% of the gap), and by up to 0.67. DD-r²SCAN's missed by 0.13, HISS's by 0.18 and r²SCAN's by 0.28. Differences within a host missed by 0.14 eV, which is 90% of their mean size, though those over 0.2 eV had the right sign in 93% of pairs. The only three in oxides (Ga₂O₃ and ZnO) were all about 0.4 eV too shallow (34 to 71% of their depth). HSE06's gaps of GaN and AlN are 8% too narrow, and the other hybrids' 5 to 16% too wide. Oxides' gaps may be further off.", "relaxation_energies": "Missed. 20 were too large by 0.17 eV on average (53% of the measured mean), as an offset and not a factor, and the other hybrids' were larger still. In GaN about 0.07 eV of that comes from how the measured ones are defined. Changes within a host were good to 28%, and those over 0.1 eV had the right sign in 96% of pairs. Ten phonon energies were 37% too low, largely as they leave out the ions beyond the cell.", "light": "Missed. All 16 energies were too low, by 0.45 eV on average (17%; DD-r²SCAN's missed by 12% and HISS's by 11%) and by up to 1.3 in ZnO, though changes over 0.2 eV within a host all had the right sign. Ten widths in GaN were within 11% on average, but their order was unreliable.", "cross_sections": "Missed badly. 30 of 44 got a value. The 16 that release under three times their relaxation energy were off by a median factor of 10, and by up to 10⁵. The other 14 were off by a median factor of about 6,000, and by up to 10¹⁰ or more, nearly all too low, as were all 7 at attractive centres.", "barriers": "Missed. The cross-sections' own had a value for only 11, which missed by 0.02 eV on average, or as much as their size. Of the 16 classical barriers on the curves, 8 were under 0.1 eV, and the rest were 0.12 to 2.3 eV. So a high barrier or a small cross-section here doesn't show that the real capture is slow."}, "known_error": "A random sample, of 69 levels of 25 defects, was repeated in HSE06 in a cell about twice as large, at one k-point. In gaps over 2 eV the levels moved by 0.3% of the gap on average, the relaxation energies by 1.5% of their mean and the barriers by 5% of theirs. In narrower gaps those were 1.3%, 7% and 27%, the last mostly in a few cases. Cross-sections typically moved under twofold, but at worst by over 10⁵ (in Ge). By the later, fuller set of those repeats, about one in nine distances between the minima, and one in seven Huang–Rhys factors, moved by 10% or more. Searching 26 crossings in all coordinates changed their barriers by about 20% of their mean, and lowered 5 by over 0.1 eV. In a small cell, VASP's HSE06 repeated 172 sums of the two relaxation energies to 0.3% of their mean in the wider gaps, and to 0.5% in the narrower. In one more it ended in another electronic state, and was 55% higher. A barrier that rests on an extended curve is rough. Searching 61 defects again, with three times the random moves, found a lower state at 7 of their 183 stable charges (4%).", "definitions": "Q is the mass-weighted distance along the straight line from the higher charge's minimum (x = 0) to the lower's (x = 1). A charge's relaxation energy is its energy at the other's structure above its own minimum. Its phonon energy is from the cell's curvature along Q about that minimum, and its Huang–Rhys factor counts the phonons in its relaxation. A barrier on the curves is the least classical energy at which the two states meet, with the carrier at its band's edge. Tunnelling or a crossing off the line can make a real activation energy far lower, and a repulsive centre's field adds to it. Marcus's is (released − λ)²/4λ, for the mean relaxation energy λ, where the two are within twofold. A capture is inverted if it releases more than the final charge's relaxation energy. Light's energies are vertical ones, between the level and that band's edge. They're given where they lie in the gap and both charges keep the carrier on the defect, and don't show that it glows. A width is at half height, for a Gaussian. It takes one vibration along the line for all those in the cell, and so is narrower than they would give wherever soft and stiff ones both take part. A cross-section is for direct capture by many phonons alone, into one final structure, and is the coefficient over √(3kT/m), with the density-of-states mass. It leaves out capture through excited or hydrogen-like states, other vibrations, Auger capture and light, so a real one can be far larger. The carrier is taken to be in its band, though many oxides trap holes by themselves. A host's atom between the sites, with an empty site beside it, has sometimes just swung aside by about 1 Å, with its bonds whole. A small v is a vacancy.", "band_gap_eV": {"HSE06": 3.02, "DD-r²SCAN": 4.08, "HISS": 4.04, "r²SCAN": 1.79}, "level_above_valence_band_eV": {"HSE06": 1.25, "DD-r²SCAN": 1.93, "HISS": 1.84, "r²SCAN": 0.44}, "distance_between_the_minima_u½Å": {"HSE06": 2.96, "DD-r²SCAN": 3.07, "HISS": 3.16, "r²SCAN": 1.54}, "longest_move_of_an_atom_Å": {"HSE06": 0.19, "DD-r²SCAN": 0.19, "HISS": 0.2, "r²SCAN": 0.09}, "part_of_each_relaxation_energy_from_ions_beyond_the_cell_eV": 0.26, "states": [{"charge": -1, "net_spin_μB": 1, "structure_in_HSE06": "One Hf lies on a 6-fold site of In, with 6 O at 1.97 to 2.25 Å. A 6-fold site of In is empty, 3.21 Å from the Hf.", "relaxation_is_a_rough_one_from_an_extended_curve_in": "HSE06 and r²SCAN", "relaxation_energy_eV": {"HSE06": 1.03, "DD-r²SCAN": 1.18, "HISS": 1.27, "r²SCAN": 0.43}, "phonon_energy_meV": {"HSE06": 27, "DD-r²SCAN": 28, "HISS": 28, "r²SCAN": 23}, "Huang_Rhys_factor": {"HSE06": 32.0, "DD-r²SCAN": 37.0, "HISS": 40.0, "r²SCAN": 11.0}}, {"charge": -2, "net_spin_μB": 0, "structure_in_HSE06": "One Hf lies on a 6-fold site of In, with 6 O at 1.97 to 2.26 Å. A 6-fold site of In is empty, 3.21 Å from the Hf.", "relaxation_energy_eV": {"HSE06": 1.22, "DD-r²SCAN": 1.3, "HISS": 1.38, "r²SCAN": 0.57}, "phonon_energy_meV": {"HSE06": 32, "DD-r²SCAN": 33, "HISS": 33, "r²SCAN": 34}, "Huang_Rhys_factor": {"HSE06": 33.0, "DD-r²SCAN": 36.0, "HISS": 38.0, "r²SCAN": 13.0}}], "electron_capture": {"reaction": "Hf_In–v_In(-1) + e⁻ → Hf_In–v_In(-2)", "centre": "repulsive", "energy_released_eV": {"HSE06": 1.77, "DD-r²SCAN": 2.15, "HISS": 2.21, "r²SCAN": 1.35}, "barrier_on_the_curves_eV": {"HSE06": 0.06}, "Marcus's_barrier_eV": {"HSE06": 0.09, "DD-r²SCAN": 0.17, "HISS": 0.15, "r²SCAN": 0.36}, "emitted_light_eV": {"HSE06": 0.55, "DD-r²SCAN": 0.85, "HISS": 0.83, "r²SCAN": 0.78}, "its_width_at_0_K_eV": {"DD-r²SCAN": 0.52, "HISS": 0.53, "r²SCAN": 0.43}, "absorbed_light_that_frees_the_carrier_eV": {"DD-r²SCAN": 3.33, "HISS": 3.48}, "direct_multiphonon_cross_section_at_300_K_cm²": {"HSE06": 3.4e-18, "DD-r²SCAN": 7.1e-19, "HISS": 9.1e-19, "r²SCAN": 3.7e-19}, "its_range_among_the_hybrids_in_decades": 0.7, "in_HSE06": {"coupling_eV_per_u½Å": 0.031, "coupling_taken_at": "Hf_In–v_In(-1)", "Sommerfeld_factor_at_300_K": 0.041, "coefficient_at_300_K_cm³_per_s": 7.9e-11, "cross_section_cm²": {"150 K": 6.3e-19, "450 K": 7.6e-18}, "its_activation_energy_near_300_K_eV": 0.06}}, "hole_capture": {"reaction": "Hf_In–v_In(-2) + h⁺ → Hf_In–v_In(-1)", "centre": "attractive", "energy_released_eV": {"HSE06": 1.25, "DD-r²SCAN": 1.93, "HISS": 1.84, "r²SCAN": 0.44}, "barrier_rests_on_an_extended_curve_in": "HSE06, DD-r²SCAN, HISS and r²SCAN", "barrier_on_the_curves_eV": {"HSE06": 0.01, "HISS": 0.07, "r²SCAN": 0.0}, "Marcus's_barrier_eV": {"HSE06": 0.0, "DD-r²SCAN": 0.1, "HISS": 0.05, "r²SCAN": 0.0}, "emitted_light_eV": {"DD-r²SCAN": 0.76, "HISS": 0.57}, "its_width_at_0_K_eV": {"DD-r²SCAN": 0.48}, "absorbed_light_that_frees_the_carrier_eV": {"HSE06": 2.47, "DD-r²SCAN": 3.23, "HISS": 3.21, "r²SCAN": 1.01}, "doubts_on_the_cross_section": "A value over 2.1e-14 cm² passes what s-wave scattering allows at 300 K, so it only shows that the capture is very fast.", "direct_multiphonon_cross_section_at_300_K_cm²": {"HSE06": 2.2e-13, "DD-r²SCAN": 6.3e-15, "HISS": 4.4e-14, "r²SCAN": 1.1e-13}, "its_range_among_the_hybrids_in_decades": 1.5, "in_HSE06": {"coupling_eV_per_u½Å": 0.016, "coupling_taken_at": "Hf_In–v_In(-1)", "Sommerfeld_factor_at_300_K": 35.0, "coefficient_at_300_K_cm³_per_s": 1.8e-06, "cross_section_cm²": {"150 K": 4.1e-13, "450 K": 1.4e-13}, "its_activation_energy_near_300_K_eV": -0.03}}, "agreement_between_methods": {"the_level_lies": {"in the gap's lower half": "HSE06, DD-r²SCAN, HISS and r²SCAN"}, "the_lower_barrier_on_the_curves_is": {"neither, within 0.05 eV or both too high": "HSE06, DD-r²SCAN and HISS", "the hole's": "r²SCAN"}, "the_electron's_capture_is": {"inverted": "HSE06, DD-r²SCAN, HISS and r²SCAN"}, "the_hole's_capture_is": {"inverted": "HSE06, DD-r²SCAN, HISS and r²SCAN"}, "range_of_λ_among_the_hybrids_as_percent_of_its_mean": 16}, "atoms_in_HSE06": {"orbital_that_takes_the_carrier": "By Löwdin's projections at x = 0.5 and one k-point, which can make like atoms differ, it has 80% on O7 (mostly p), and 2% on the half of the atoms that is furthest from the defect.", "bonds_and_near_distances_that_change_most_Å_from_-1_to_-2": ["Zn1–O13 2.203 → 2.399", "In2–O7 2.230 → 2.057", "In1–O7 2.226 → 2.053", "Zn1–O7 2.021 → 1.885", "O10–O8 3.626 → 3.720", "O12–Ga1 2.160 → 2.087", "O10–O2 4.931 → 5.001", "O11–Ga2 2.159 → 2.090", "O9–O7 3.659 → 3.728"], "shortest_distances_between_a_vacancy's_neighbours_Å": ["O–O 3.06 → 3.06 (2.86 in the perfect crystal)", "O–O 3.10 → 3.14 (2.86 in the perfect crystal)", "O–O 3.12 → 3.16 (2.86 in the perfect crystal)", "O–O 3.15 → 3.16 (2.86 in the perfect crystal)", "O–O 3.23 → 3.28 (2.95 in the perfect crystal)", "O–O 3.26 → 3.31 (2.95 in the perfect crystal)"], "columns": "atom | place at x = 0, in Å from the defect's middle | move to x = 1, in Å | moments at x = 0 and 1, in μB | Bader charges likewise", "nearest_atoms": ["Hf1 | -1.60 -0.01 0.00 | -0.01 0.00 0.00 | 0.00 0.00 | 2.75 2.75", "O1 | -0.32 -1.02 -1.09 | -0.01 0.00 0.00 | 0.00 0.00 | -1.32 -1.32", "O2 | -0.34 1.01 1.20 | -0.01 0.00 0.01 | 0.00 0.00 | -1.35 -1.35", "O3 | -1.77 -1.85 1.03 | 0.00 0.00 0.00 | 0.00 0.00 | -1.36 -1.36", "O4 | -1.69 1.83 -1.03 | 0.00 0.00 0.00 | 0.00 0.00 | -1.36 -1.36", "O5 | -3.36 0.89 0.96 | 0.00 0.00 0.00 | 0.00 0.00 | -1.35 -1.36", "O6 | -3.33 -0.92 -1.13 | -0.01 0.00 0.00 | 0.00 0.00 | -1.37 -1.38", "O7 | 3.41 1.04 1.14 | 0.05 0.03 -0.04 | 0.87 0.00 | -0.74 -1.29", "O8 | 1.62 2.10 -1.17 | -0.01 0.05 -0.03 | 0.01 0.00 | -1.31 -1.32", "O9 | 1.57 -2.12 1.18 | -0.01 -0.01 0.00 | 0.00 0.00 | -1.32 -1.32", "O10 | 3.46 -1.02 -1.21 | 0.04 -0.03 -0.03 | 0.01 0.00 | -1.31 -1.32", "In1 | 3.23 2.89 -0.09 | 0.01 -0.09 0.09 | 0.01 0.00 | 1.98 1.97", "In2 | 4.92 -0.03 -0.10 | -0.08 0.05 0.09 | 0.01 0.00 | 1.98 1.97", "Zn1 | 3.22 0.94 3.15 | 0.04 0.02 -0.18 | 0.02 0.00 | 1.36 1.35", "O11 | 3.32 2.90 3.40 | 0.00 0.03 0.04 | 0.01 0.00 | -1.33 -1.34", "O12 | 4.96 0.05 3.40 | 0.03 -0.01 0.04 | 0.01 0.00 | -1.33 -1.34", "O13 | 3.33 1.01 5.34 | 0.01 0.01 0.02 | 0.00 0.00 | -1.34 -1.35", "Ga1 | 4.96 0.04 5.56 | 0.00 0.00 -0.03 | 0.00 0.00 | 1.99 1.99", "Ga2 | 3.31 2.91 5.56 | 0.00 0.00 -0.03 | 0.00 0.00 | 1.98 1.99"]}, "curves_in_HSE06": {"columns": "x | Q in u½Å | the cell's energy in eV above its own minimum, of Hf_In–v_In(-1) | of Hf_In–v_In(-2). Brackets mark a point that the curve leaves out, as one charge's electrons are changing their state there or before it, and a dash one that wasn't obtained.", "points": ["-1.90 | -5.63 | 2.607 | (6.332)", "-1.39 | -4.11 | 1.397 | 4.597", "-0.90 | -2.66 | 0.592 | 3.085", "-0.43 | -1.26 | 0.136 | 1.846", "0.00 | 0.00 | 0.000 | 0.959", "0.25 | 0.74 | 0.049 | 0.558", "0.50 | 1.48 | 0.195 | 0.256", "0.75 | 2.22 | 0.431 | 0.066", "1.00 | 2.96 | (0.712) | 0.000", "1.37 | 4.05 | (1.020) | 0.156", "1.71 | 5.07 | – | 0.620", "2.05 | 6.07 | – | 1.422", "2.38 | 7.07 | – | 2.627"]}, "host_crystal": {"primitive_cell_Å": ["6.6346 0.0248 0.0275", "-1.6479 2.8543 0.0000", "1.6985 0.9806 8.6074"], "supercell_matrix": [[-2, -3, 1], [0, 3, -1], [-1, -3, -1]], "nearest_image_Å": 13.2, "means_over_directions_in_r²SCAN": {"optical_permittivity": 4.05, "static_permittivity": 11.9, "mean_longitudinal_optical_phonon_meV": 70}, "masses_of_one_band_and_valley_in_HSE06": {"electron": {"density_of_states": 0.25, "harmonic_mean": 0.25}, "hole": {"density_of_states": 2.1, "harmonic_mean": 1.7}}}, "run_times": ["HSE06 relaxation and search for lower electronic states in our DFT code, 3 runs (167 atoms): 23 to 39 s each on one H100.", "HSE06 in our DFT code: both charges' relaxations, the points of both curves, and the searches for lower electronic states (167 atoms): 346 s on one H100.", "HSE06 relaxation of the perfect supercell, and band edges in the primitive cell, in our DFT code (168 atoms): 20 s on one H200.", "HSE06 electron–phonon couplings with the band edges in our DFT code (167 atoms): 161 s on one H100.", "DD-r²SCAN in our DFT code: both charges' relaxations, the points of both curves, and the searches for lower electronic states (167 atoms): 302 s on one H100.", "DD-r²SCAN relaxation of the perfect supercell, and band edges in the primitive cell, in our DFT code (168 atoms): 27 s on one H200.", "HISS in our DFT code: both charges' relaxations, the points of both curves, and the searches for lower electronic states (167 atoms): 585 s on one H100.", "HISS relaxation of the perfect supercell, and band edges in the primitive cell, in our DFT code (168 atoms): 41 s on one H200.", "r²SCAN in our DFT code: both charges' relaxations, the points of both curves, and the searches for lower electronic states (167 atoms): 1,172 s on 32 vCPUs (AMD EPYC 9755).", "r²SCAN relaxation of the perfect supercell, and band edges in the primitive cell, in our DFT code (168 atoms): 18 s on 32 vCPUs (AMD EPYC)."]}